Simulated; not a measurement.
{"formula": "YB2C2", "space_group": "P4/mbm", "property": "surface energy and work function", "of": {"face": "(0 0 1)", "terminations": ["Y, with B2C2 at 1.79 Å beneath it as cut", "B2C2, with Y at 1.79 Å beneath it as cut"]}, "method": {"name": "r²SCAN on a slab", "program": "dft", "known_error": "In our r²SCAN tests, work functions were 0.2 eV too low on average and up to 0.7 (37 faces of 16 crystals), and five elements' mean surface energies within 21% of measurement; compounds' are untested."}, "notes": ["The surface stress is rough: in our test on one face of a metal, it went from 0.8 to 1.9 N/m with the mesh and the thickness.", "The cut breaks 28.1 Y–B (2.74 Å) and 28.1 Y–C (2.68 Å) bonds per nm², for the two new faces together.", "The slab's two sides differ, so its energy and stress are their means, and any pair of numbers is in the order of the terminations.", "The slab is bare and stoichiometric. A learned potential (PET-OMat) chose its cut and starting positions, from which r²SCAN relaxed it, with its middle held. A reconstruction may have been missed, and no other thickness was tried."], "structure": {"cell": {"a": 5.336, "c": 3.578}, "sites": [["Y", "2a", 0, 0, 0], ["B", "4h", 0.1366, 0.6366, 0.5], ["C", "4h", 0.338, 0.838, 0.5]], "relaxed_in": "r²SCAN", "starting_structure": "a calculated one from the Materials Project", "slab": {"atoms": 30, "thickness_A": 10.7, "surface_cell": {"a": 5.34, "b": 5.34, "gamma": 90.0}}}, "values": {"mean_surface_energy_J_per_m2": 1.81, "work_function_eV": [3.69, 5.61], "mean_tensile_surface_stress_averaged_over_directions_N_per_m": 1.6, "outer_atoms_move_out_from_slab_middle_A": [{"Y": 0.01}, {"B": 0.04, "C": -0.09}]}, "ground_state": {"method": "r²SCAN", "program": "dft", "energy_above_hull_meV_per_atom": 0, "magnetic_order": "none"}, "notes_on_the_results": {"notes": ["Another cut of this face gives 1.77 J/m²."]}, "run_times": {"this_property": ["The learned potential PET-OMat, first guess at the structure, which DFT may not use (10 atoms): 9 s on 4 vCPUs (Intel Xeon).", "The learned potential PET-OMat, screening and relaxations of candidate slabs, 3 runs (at most 112 atoms): from 70 s (1 face) to 4.0 min (12 faces) on 16 vCPUs, summing to 8.5 min.", "r²SCAN relaxation in a fixed cell, 6 runs (cell with vacuum): from 18 s (30 atoms, 49 k-points, 5 steps) to 90 s (80 atoms, 24 k-points, 8 steps) on 16 vCPUs (AMD EPYC), summing to 5.3 min.", "r²SCAN single point, 12 runs: from 9 s (10 atoms, 2,299 k-points) to 97 s (80 atoms, 54 k-points, cell with vacuum) on 16 vCPUs (AMD EPYC), summing to 7.8 min.", "Together these used 5.8 vCPU-hours.", "These runs were for 6 cuts of its faces together."]}}